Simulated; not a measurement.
{"material": "amorphous B₀.₆Lu₀.₄O₁.₅ on GaN", "family": "amorphous insulators on GaN and silicon carbide", "design": {"channel": "GaN", "host": "B", "guest": "Lu", "share": 0.4, "nitrogen": 0}, "what": "one cell of amorphous B₀.₆Lu₀.₄O₁.₅", "formula": "Lu19B29O72", "method": "Quenched from the melt with the learned potential PET-MAD, which also gave the vibrations, and relaxed with its cell in r²SCAN (our DFT code). The gap with vibrations is from one snapshot, so its difference from the gap at rest is noisy. A gap is at Γ. It passes over one filled level for every 20 anions, and up to as many empty ones that are spread over fewer than ten atoms. The optical permittivity is from r²SCAN in VASP.", "check_against_measurements": {"summary": "Barriers for holes were compared with 18 photoemission values from three groups, mostly of simple oxides on GaN. A change of insulator within one group's values was 0.63 eV off, against 1.03 eV for predicting no change, but among the metal oxides alone it was hardly better than predicting no change. Barriers for electrons failed the same check (1.6 eV off, no better than no change), and oxynitrides, the interface's own dipole and the other properties are unchecked.", "properties": {"barrier for holes": {"bar": "missed, with an error in a change of 0.63 eV, where 0.5 was allowed and predicting no change gives 1.03", "least_change_taken_as_resolved": "0.65 eV"}}, "failed": {"barrier for electrons": "an error in a change of 1.63 eV, against a bar of 0.50 and 1.60 for predicting no change"}}, "known_limit": "Against 12 measured cases on GaN and SiC, ten of this method's conduction edges were within about 0.8 eV, as often high as low. MgO's was about 3 eV too low, and that of an oxide of Al and Ti 1.5 eV too high. So a change in the barrier for electrons between insulators was no better than predicting none.", "caveats": ["By our own rule, a cell is partly crystallised if its cations' strongest Bragg peak is over half a perfect crystal's. Glassy ones have 0.15 to 0.4 of it, and some lie between.", "The hybrid's gaps of these glasses can miss those of real films by about 2 eV either way. Silica's is 9.9 eV against a measured 8.9 (Afanas'ev and Stesmans, 2000), and MgO's barriers on GaN are 2.3 eV for holes and 0.1 for electrons, against a measured 1.2 and 2.8 (Supardan and colleagues, 2019)."], "quench_ps": 14.7, "partly_crystallised": false, "density_g_cm3": 5.597, "optical_permittivity_zz": 2.876, "gap_ev": {"r2scan": 4.995, "hse06": 6.191, "dielectric_dependent_pbe0": 7.878, "dielectric_dependent_pbe0_with_vibrations": 7.606}, "cations": {"B": {"anions_around": 3.069, "median_bond_angstrom": 1.379}, "Lu": {"anions_around": 7.0, "median_bond_angstrom": 2.279}}, "largest_force_left_ev_angstrom": 0.02, "structure_from_learned_potential": {"lattice_angstrom": [[11.228, 0.0, 0.0], [0.0, 11.228, 0.0], [0.0, 0.0, 11.228]], "sites_fractional": [["O", 0.0572, 0.2218, 0.7423], ["O", 0.2559, 0.4321, 0.1442], ["O", 0.1244, 0.4247, 0.4885], ["O", 0.2828, 0.6576, 0.8432], ["O", 0.6194, 0.6172, 0.5197], ["B", 0.2792, 0.0641, 0.3889], ["B", 0.9827, 0.8961, 0.3879], ["O", 0.4361, 0.49, 0.35], ["O", 0.8364, 0.6667, 0.2805], ["Lu", 0.8029, 0.7117, 0.5779], ["O", 0.0055, 0.056, 0.8598], ["O", 0.0473, 0.8429, 0.2919], ["B", 0.2856, 0.4264, 0.7367], ["O", 0.2559, 0.9217, 0.9862], ["B", 0.0414, 0.2013, 0.121], ["O", 0.0824, 0.5881, 0.822], ["B", 0.3145, 0.0009, 0.915], ["O", 0.6494, 0.1921, 0.2138], ["O", 0.9182, 0.6532, 0.7226], ["B", 0.7165, 0.1604, 0.7099], ["B", 0.8003, 0.4515, 0.5497], ["Lu", 0.3804, 0.7726, 0.045], ["B", 0.6558, 0.5331, 0.2052], ["B", 0.6915, 0.9795, 0.6254], ["B", 0.2844, 0.532, 0.0743], ["O", 0.5424, 0.1362, 0.0391], ["O", 0.388, 0.5798, 0.0568], ["O", 0.2914, 0.0979, 0.6406], ["B", 0.536, 0.4235, 0.3513], ["O", 0.4695, 0.9976, 0.6123], ["Lu", 0.5064, 0.8488, 0.7321], ["O", 0.618, 0.817, 0.3523], ["O", 0.0971, 0.267, 0.0183], ["Lu", 0.6058, 0.3991, 0.8164], ["O", 0.521, 0.4994, 0.6653], ["B", 0.0031, 0.9351, 0.6062], ["Lu", 0.6812, 0.2035, 0.4218], ["O", 0.5286, 0.3137, 0.3984], ["O", 0.4171, 0.7561, 0.3924], ["O", 0.8072, 0.1405, 0.7839], ["B", 0.6615, 0.731, 0.851], ["B", 0.3196, 0.6436, 0.7296], ["Lu", 0.312, 0.2844, 0.9996], ["Lu", 0.6622, 0.799, 0.0906], ["O", 0.2432, 0.0121, 0.2833], ["Lu", 0.9585, 0.3675, 0.3895], ["O", 0.8119, 0.8627, 0.2011], ["O", 0.6429, 0.4626, 0.295], ["O", 0.7452, 0.5342, 0.8957], ["O", 0.2808, 0.1823, 0.4114], ["B", 0.911, 0.5998, 0.2113], ["O", 0.5172, 0.927, 0.0648], ["Lu", 0.4276, 0.1612, 0.7651], ["B", 0.1442, 0.5451, 0.5121], ["Lu", 0.9161, 0.6536, 0.9246], ["O", 0.3054, 0.3222, 0.6835], ["O", 0.5524, 0.745, 0.9068], ["O", 0.4532, 0.3156, 0.8777], ["O", 0.9276, 0.4836, 0.2439], ["O", 0.0502, 0.8949, 0.4982], ["B", 0.1974, 0.5641, 0.8794], ["B", 0.946, 0.1312, 0.3891], ["O", 0.1036, 0.0778, 0.1407], ["Lu", 0.4156, 0.6008, 0.5094], ["O", 0.6752, 0.8901, 0.5405], ["O", 0.3114, 0.9764, 0.4691], ["O", 0.9692, 0.638, 0.1132], ["O", 0.6735, 0.9534, 0.7412], ["O", 0.6174, 0.2293, 0.7213], ["O", 0.476, 0.3035, 0.1481], ["Lu", 0.3424, 0.3206, 0.285], ["O", 0.9202, 0.1674, 0.087], ["O", 0.7543, 0.3271, 0.9247], ["O", 0.0632, 0.0322, 0.6534], ["B", 0.2126, 0.0927, 0.1919], ["B", 0.8402, 0.788, 0.2923], ["O", 0.926, 0.4415, 0.9599], ["O", 0.2881, 0.1795, 0.1647], ["B", 0.5872, 0.0213, 0.0404], ["O", 0.9762, 0.8332, 0.955], ["O", 0.6763, 0.5963, 0.1176], ["O", 0.7094, 0.9976, 0.0283], ["O", 0.18, 0.5663, 0.0071], ["O", 0.8706, 0.534, 0.5], ["B", 0.6204, 0.5382, 0.6114], ["B", 0.656, 0.9129, 0.4177], ["O", 0.6761, 0.0185, 0.368], ["Lu", 0.0553, 0.4382, 0.105], ["B", 0.8046, 0.4371, 0.9325], ["B", 0.0306, 0.6115, 0.7111], ["B", 0.0428, 0.1009, 0.7548], ["O", 0.3762, 0.7254, 0.6616], ["O", 0.759, 0.7698, 0.9175], ["O", 0.9056, 0.8876, 0.6601], ["Lu", 0.0937, 0.8748, 0.095], ["B", 0.5077, 0.7724, 0.3132], ["O", 0.8544, 0.1981, 0.3374], ["O", 0.8678, 0.8251, 0.4076], ["B", 0.5582, 0.214, 0.1362], ["O", 0.0858, 0.6028, 0.6045], ["O", 0.9425, 0.0165, 0.3511], ["O", 0.2193, 0.6162, 0.4451], ["O", 0.2407, 0.4416, 0.85], ["O", 0.0527, 0.2812, 0.2237], ["B", 0.3579, 0.0213, 0.5772], ["Lu", 0.9324, 0.2372, 0.9063], ["O", 0.5027, 0.7459, 0.1968], ["O", 0.0216, 0.1889, 0.4613], ["O", 0.7962, 0.3386, 0.5061], ["Lu", 0.166, 0.2306, 0.5819], ["O", 0.6669, 0.7182, 0.7309], ["O", 0.7182, 0.096, 0.5944], ["Lu", 0.8, 0.0659, 0.1961], ["Lu", 0.8505, 0.9425, 0.8498], ["Lu", 0.2232, 0.7963, 0.3565], ["O", 0.293, 0.1218, 0.9062], ["O", 0.7271, 0.4822, 0.6473], ["O", 0.3001, 0.5334, 0.6721], ["O", 0.4088, 0.9652, 0.8434], ["O", 0.2393, 0.773, 0.1726]]}, "structure_after_r2scan": {"lattice_angstrom": [[11.409, -0.102, 0.019], [-0.102, 11.179, 0.171], [0.019, 0.171, 11.145]], "sites_fractional": [["O", 0.0567, 0.2222, 0.7381], ["O", 0.2573, 0.4307, 0.1458], ["O", 0.1232, 0.4224, 0.4898], ["O", 0.2807, 0.6603, 0.8391], ["O", 0.6209, 0.6203, 0.5169], ["B", 0.2765, 0.0618, 0.3884], ["B", 0.9827, 0.8957, 0.3891], ["O", 0.4378, 0.4866, 0.3565], ["O", 0.8452, 0.6651, 0.2807], ["Lu", 0.8011, 0.7116, 0.5812], ["O", 0.001, 0.0573, 0.8617], ["O", 0.048, 0.8422, 0.2957], ["B", 0.2832, 0.4279, 0.737], ["O", 0.2516, 0.9198, 0.9855], ["B", 0.0427, 0.1994, 0.1191], ["O", 0.0816, 0.5901, 0.8261], ["B", 0.3122, 0.0005, 0.9145], ["O", 0.6545, 0.1988, 0.2096], ["O", 0.9204, 0.651, 0.7221], ["B", 0.7152, 0.1604, 0.7082], ["B", 0.7992, 0.4518, 0.5494], ["Lu", 0.3803, 0.7766, 0.0477], ["B", 0.6575, 0.5341, 0.2131], ["B", 0.6906, 0.9801, 0.6229], ["B", 0.2857, 0.5331, 0.0751], ["O", 0.5472, 0.1401, 0.0374], ["O", 0.3877, 0.5837, 0.0573], ["O", 0.2946, 0.0994, 0.6378], ["B", 0.5347, 0.4194, 0.3585], ["O", 0.4696, 0.9997, 0.6105], ["Lu", 0.5057, 0.851, 0.7362], ["O", 0.6165, 0.8202, 0.3488], ["O", 0.0973, 0.2691, 0.0141], ["Lu", 0.6078, 0.3966, 0.817], ["O", 0.5204, 0.4947, 0.6602], ["B", 0.001, 0.9364, 0.6087], ["Lu", 0.6829, 0.2052, 0.4157], ["O", 0.5257, 0.3061, 0.4017], ["O", 0.4168, 0.7602, 0.3913], ["O", 0.8078, 0.1417, 0.7786], ["B", 0.6588, 0.7305, 0.8536], ["B", 0.3208, 0.6463, 0.7269], ["Lu", 0.3053, 0.2869, 0.9929], ["Lu", 0.6608, 0.8011, 0.0918], ["O", 0.2424, 0.01, 0.283], ["Lu", 0.9582, 0.3663, 0.3936], ["O", 0.813, 0.8621, 0.1997], ["O", 0.6418, 0.4616, 0.3043], ["O", 0.7434, 0.5314, 0.9019], ["O", 0.2764, 0.1805, 0.4078], ["B", 0.9181, 0.6002, 0.2119], ["O", 0.5179, 0.9301, 0.067], ["Lu", 0.4259, 0.1649, 0.7624], ["B", 0.1445, 0.5424, 0.5146], ["Lu", 0.9125, 0.654, 0.9253], ["O", 0.2996, 0.3235, 0.685], ["O", 0.5525, 0.7479, 0.9113], ["O", 0.4505, 0.3184, 0.8738], ["O", 0.9315, 0.482, 0.2441], ["O", 0.0466, 0.8966, 0.5013], ["B", 0.1963, 0.5666, 0.8793], ["B", 0.9465, 0.1301, 0.3881], ["O", 0.1045, 0.0756, 0.1384], ["Lu", 0.417, 0.6021, 0.509], ["O", 0.6748, 0.8904, 0.5393], ["O", 0.3104, 0.9749, 0.4709], ["O", 0.9781, 0.6412, 0.1134], ["O", 0.6733, 0.952, 0.7404], ["O", 0.6172, 0.2258, 0.7249], ["O", 0.4799, 0.3043, 0.1459], ["Lu", 0.3484, 0.3179, 0.2807], ["O", 0.9234, 0.1642, 0.0849], ["O", 0.7569, 0.3222, 0.9219], ["O", 0.0651, 0.0302, 0.6572], ["B", 0.2113, 0.0915, 0.1895], ["B", 0.844, 0.7864, 0.292], ["O", 0.9232, 0.4417, 0.9638], ["O", 0.2871, 0.18, 0.1616], ["B", 0.5889, 0.0251, 0.0404], ["O", 0.972, 0.8332, 0.9529], ["O", 0.6812, 0.5993, 0.1248], ["O", 0.7089, 0.9998, 0.0277], ["O", 0.1834, 0.5672, 0.0079], ["O", 0.8719, 0.5356, 0.5024], ["B", 0.6193, 0.5366, 0.6071], ["B", 0.6561, 0.9136, 0.4156], ["O", 0.6787, 0.0203, 0.364], ["Lu", 0.0573, 0.437, 0.1046], ["B", 0.8041, 0.4336, 0.9349], ["B", 0.031, 0.6097, 0.7132], ["B", 0.0414, 0.1007, 0.7553], ["O", 0.381, 0.7284, 0.6589], ["O", 0.7565, 0.7684, 0.9184], ["O", 0.9013, 0.8907, 0.6615], ["Lu", 0.0904, 0.8686, 0.0941], ["B", 0.5076, 0.774, 0.3123], ["O", 0.8561, 0.1982, 0.3375], ["O", 0.8676, 0.8229, 0.4084], ["B", 0.5625, 0.218, 0.133], ["O", 0.0865, 0.5943, 0.6081], ["O", 0.9437, 0.0163, 0.3481], ["O", 0.2207, 0.6158, 0.4485], ["O", 0.2379, 0.4431, 0.8504], ["O", 0.0523, 0.277, 0.222], ["B", 0.3592, 0.0223, 0.5764], ["Lu", 0.9333, 0.239, 0.9027], ["O", 0.5031, 0.7419, 0.1973], ["O", 0.02, 0.1858, 0.4628], ["O", 0.7942, 0.3392, 0.506], ["Lu", 0.1669, 0.2289, 0.5781], ["O", 0.6624, 0.7144, 0.7337], ["O", 0.7146, 0.0988, 0.5918], ["Lu", 0.8003, 0.0665, 0.1957], ["Lu", 0.8466, 0.9443, 0.85], ["Lu", 0.2245, 0.7976, 0.3571], ["O", 0.2935, 0.122, 0.905], ["O", 0.7238, 0.4805, 0.6454], ["O", 0.3026, 0.5358, 0.6711], ["O", 0.4058, 0.965, 0.8447], ["O", 0.2387, 0.7716, 0.1748]]}, "run_times": ["r²SCAN and HSE06 on the channel's crystal in our DFT code (4 atoms): 11 s on 16 vCPUs (Intel Xeon).", "melt, quench and vibrations of the glass with PET-MAD, 6 runs (120 atoms): 993 to 2,973 s each on 4 vCPUs (AMD EPYC, Intel Xeon).", "r²SCAN relaxation of the glass in our DFT code, 6 runs (120 atoms): 394 to 1,759 s each on 16 vCPUs (Intel Xeon).", "levels of the glass in our DFT code, once with HSE06 and twice with dielectric-dependent PBE0, 6 runs (120 atoms): 572 to 1,559 s each on 16 vCPUs (Intel Xeon).", "melt and quench of the insulator on the channel with PET-MAD, 10 runs (302 atoms): 562 to 1,862 s each on 16 vCPUs (AMD EPYC, Intel Xeon).", "r²SCAN relaxation of the stack in our DFT code, 10 runs (392 atoms): 694 to 1,158 s each on 16 vCPUs (Intel Xeon)."]}